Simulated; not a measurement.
{"formula": "V2O3(SeO3)2", "space_group": "P2_1/c", "property": "point defect", "of": {"defect": "interstitial Li"}, "method": {"name": "HSE06 supercell at one k-point, with the atoms held where r²SCAN+rVV10 left them after a search in PBEsol, and corrected for its size", "program": "VASP 6.6.1, with our DFT code for the band gap and the permittivities, and pydefect 0.10.1 for the correction"}, "notes": ["Charges from +1 to −1 were calculated, in a supercell of 104 atoms whose images lie 9.9 Å apart. There, at one mean-value k-point, away from Γ, VASP relaxed six defect structures with PBEsol, and then, with r²SCAN+rVV10, the best at each charge that the defect held. A relaxation stops, often at its first step in the second functional, once it is predicted to gain under 4 meV more in the first or 8 meV in the second, and that gain is counted. One that runs out of steps may have up to 50 meV left. The size correction (after Kumagai and Oba) uses a static permittivity of 5 to 26 by axis.", "Only its likeliest places were calculated, so a lower one may have been missed. Only the nearest neighbours are listed, so longer bonds may be left out.", "In such a compound of V, HSE06's gap may be too wide as well as too narrow, and the levels' depths err with it.", "The remaining notes are on the crystal's structure and ground state.", "In our tests on thirteen oxides of pentavalent V, the gap in r²SCAN was from 13% narrower than the measured one to 30% wider, and more often wider."], "caution": "Some of these results are doubtful; see the notes after them.", "structure": {"cell": {"a": 7.046, "b": 7.008, "c": 13.91, "beta": 101.2}, "sites": [["V", "4e", 0.0385, 0.1688, 0.4253], ["V", "4e", 0.388, 0.1286, 0.6313], ["Se", "4e", 0.0435, 0.72, 0.3581], ["Se", "4e", 0.4016, 0.6787, 0.6266], ["O", "4e", 0.0643, 0.537, 0.8412], ["O", "4e", 0.0918, 0.6967, 0.4829], ["O", "4e", 0.1708, 0.1707, 0.8932], ["O", "4e", 0.1864, 0.0618, 0.5305], ["O", "4e", 0.2023, 0.7355, 0.1656], ["O", "4e", 0.2025, 0.1924, 0.1654], ["O", "4e", 0.4672, 0.0974, 0.766], ["O", "4e", 0.4717, 0.7281, 0.4073], ["O", "4e", 0.4924, 0.1029, 0.3867]], "relaxed_in": "r²SCAN+rVV10", "starting_structure": "a calculated one from the Materials Project"}, "values": {"host_band_gap_eV": 3.3, "stable_charges": [1, 0], "further_charges_may_be_stable": true, "transition_levels": [{"charges": "+1/0", "above_valence_band_eV": 2.21, "below_conduction_band_eV": 1.09}]}, "ground_state": {"method": "r²SCAN+rVV10", "program": "our DFT code", "energy_above_hull_meV_per_atom": 0, "magnetic_order": "none"}, "notes_on_the_results": {"notes": ["VASP then ran HSE06 on two of the defect's structures and on the perfect cell, with the atoms held. Those are the states that were stable in r²SCAN or might become so, and the hybrid hasn't tested any other charge. The valence-band top is the perfect cell's highest level, moved by r²SCAN's step from its k-point to the true top, and the gap of 3.3 eV is HSE06's by our DFT code.", "As the Fermi level rises through the gap, the defect's charge goes from +1 to 0. (+1/0) lies 2.21 eV above the valence-band top and 1.09 eV below the conduction-band bottom. No negative state was found to be stable in the gap (but no starting structure put a second electron into the first one's distortion).", "Counting from the valence-band top, the study from r²SCAN+rVV10's energies, in the same gap, has (+1/0) at 2.51 eV. That study's energy at a charge of 0 isn't plain r²SCAN's, whose self-interaction tends to spread a carrier. The trapped electron's energy is taken from its orbital, as calculated in the same structure without that carrier.", "At a charge of +1, it has 4 O at 1.88 to 2.14 Å. At a charge of 0, with one unpaired electron and 75% of the atoms' spin on one V, it has 5 O at 1.90 to 2.29 Å.", "At a charge of 0, HSE06 leaves a force of 0.9 eV/Å, net of any in the perfect cell, on an atom, so that state might gain up to some tenths of an eV by relaxing. With self-interaction taken out, the study in r²SCAN traps an electron 0.79 eV from the conduction-band bottom, at a charge of 0. Methods can differ by half an eV or more on such a carrier, even on one structure.", "The remaining notes are on the crystal's structure and ground state.", "Learned potentials relaxed some other structures of this formula and put them higher, and DFT didn't calculate them, so one may still be lower."], "on_the_method": {"known_error": "This sort of defect wasn't checked systematically, but donors' levels deeper than 0.1 eV were 0.3 eV from measured ones on average, and anion vacancies' 0.5 eV."}}, "run_times": {"this_property": ["Our DFT code, r²SCAN single point, 2 runs (52 atoms): 10 s (18 k-points) and 24 s (72 k-points) on 16 vCPUs (AMD EPYC).", "Our DFT code, r²SCAN single point with band energies, 3 runs (52 atoms): from 13 s (18 k-points, bands at 5 k-points) to 37 s (18 k-points, bands at 66 k-points) on 16 vCPUs (AMD EPYC), summing to 64 s.", "Our DFT code, HSE06 single point (52 atoms, 18 k-points): 4.8 min on 32 vCPUs (AMD EPYC).", "Our DFT code, r²SCAN DFPT Γ-point phonons, permittivity and Born charges with their ground state (52 atoms, 24 k-points, further k-points of its own for the field's response): 5.8 min on 16 vCPUs (AMD EPYC).", "pydefect, finite-size charge corrections, 15 runs: 2 to 6 s each on 4 vCPUs (AMD EPYC), summing to 56 s.", "Its runs, timed or not, include those on the perfect crystal, and the semilocal search for the defect's structures."]}}